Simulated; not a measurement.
{"formula": "C20H20Br2CuN4O4", "space_group": "P-1", "property": "effective masses", "method": {"name": "r²SCAN+rVV10 without spin–orbit coupling or phonons, as the bare bands' conductivity masses, averaged over each edge's carriers at 300 K", "program": "The DFT code and BoltzTraP2 26.3.1"}, "notes": ["A carrier's mass is the harmonic mean over directions.", "The distance to the next band is the least at one k-point, among the states within 0.1 eV of the edge.", "The moments are held in their order, which a real crystal may have lost at 300 K. Another order, even of nearly the same energy, can halve or double a heavy mass.", "Values are capped at 50 mₑ. A heavier mass is only rough, and the interpolation's noise can make it far too light.", "The remaining notes are on the crystal's structure and ground state.", "r²SCAN binds monovalent Cu in oxides too weakly against divalent Cu and the metal, by about 0.1 eV for each Cu atom in our test against measurement. So it makes Cu₂O unstable against CuO and Cu, though the real one is stable. r²SCAN binds monovalent Cu in halides too weakly against divalent Cu and the metal, by 0.3 to 0.5 eV for each Cu atom in our tests against measurement. So it makes the real CuCl, CuBr and CuI unstable, and halides with less Cu too stable.", "Without a U, the gap in r²SCAN+rVV10 of a compound with moments on an open d shell can be several times too narrow.", "r²SCAN+rVV10 can choose the wrong magnetic order, or give one to a crystal that really has none."], "caution": "Some of these results are doubtful; see the notes after them.", "values": {"electron_mass_mₑ": "over 50", "electron_masses_by_direction_mₑ": {"at 26° from [10−1]": "over 50", "at 21° from the normal to the ac plane": "over 50", "at 11° from [101]": "over 50"}, "electron_density_of_states_mass_mₑ": 14, "effective_density_of_conduction_states_at_300_K_per_cm3": 1.3e+21, "distance_to_the_next_conduction_band_of_its_spin_eV": 1.38, "hole_mass_mₑ": "over 50", "hole_masses_by_direction_mₑ": {"at 15° from [10−1]": "over 50", "at 12° from the normal to the ac plane": "over 50", "at 2° from [101]": "over 50"}, "hole_density_of_states_mass_mₑ": 13, "effective_density_of_valence_states_at_300_K_per_cm3": 1.2e+21, "distance_to_the_next_valence_band_of_its_spin_eV": 0.61}, "structure": {"cell": {"a": 7.719, "b": 8.276, "c": 9.03, "alpha": 68.16, "beta": 85.8, "gamma": 72.21}, "sites": [["N", "2i", 0.1141, 0.6644, 0.5339], ["N", "2i", 0.2338, 0.4771, 0.7705], ["H", "2i", 0.025, 0.7291, 0.7409], ["H", "2i", 0.07, 0.2162, 0.6629], ["H", "2i", 0.0972, 0.0925, 0.5349], ["H", "2i", 0.087, 0.9043, 0.333], ["H", "2i", 0.1971, 0.4987, 0.9927], ["H", "2i", 0.2288, 0.5679, 0.2587], ["H", "2i", 0.4012, 0.338, 0.9774], ["H", "2i", 0.4019, 0.9411, 0.4354], ["H", "2i", 0.4602, 0.2668, 0.2975], ["H", "2i", 0.4904, 0.8645, 0.1965], ["Cu", "1a", 0, 0, 0], ["C", "2i", 0.0019, 0.8252, 0.4092], ["C", "2i", 0.1136, 0.6367, 0.6888], ["C", "2i", 0.1708, 0.2378, 0.0137], ["C", "2i", 0.2393, 0.5149, 0.5122], ["C", "2i", 0.256, 0.393, 0.9429], ["C", "2i", 0.288, 0.4739, 0.376], ["C", "2i", 0.3166, 0.3949, 0.664], ["C", "2i", 0.418, 0.307, 0.3992], ["C", "2i", 0.4482, 0.229, 0.687], ["C", "2i", 0.503, 0.8119, 0.4488], ["O", "2i", 0.077, 0.2166, 0.9156], ["O", "2i", 0.198, 0.147, 0.1584], ["Br", "2i", 0.2776, 0.833, 0.916]], "relaxed_in": "r²SCAN+rVV10", "starting_structure": "a measured one from the Crystallography Open Database"}, "ground_state": {"method": "r²SCAN+rVV10", "program": "dft", "energy_above_hull_meV_per_atom": 206, "magnetic_order": "antiferromagnetic"}, "notes_on_the_results": {"notes": ["Electrons: 220 mₑ at 26° from [10−1], 410 at 21° from the normal to the ac plane and 920 at 11° from [101], with a harmonic mean of 370. Their density-of-states mass, with all bands and valleys, is 13.8 mₑ. At the edge's own wavevector, the next band of its spin lies 1.48 eV higher. Among the states within 0.1 eV of the edge, that vertical distance falls to about 1.38 eV.", "Holes: 58 mₑ at 15° from [10−1], 120 at 12° from the normal to the ac plane and 210 at 2° from [101], with a harmonic mean of 99. Their density-of-states mass, with all bands and valleys, is 13.4 mₑ. At the edge's own wavevector, the next band of its spin lies 0.66 eV lower. Among the states within 0.1 eV of the edge, that vertical distance falls to about 0.61 eV.", "The gap of these bands, 1.44 eV, is well under HSE06's, 3.16, but HSE06 can overstate the gaps of such compounds, so either may be the nearer.", "The magnetic cell is twice as large as the crystal's primitive cell. That folds the bands, so the next band can be the same one, brought from another wavevector.", "The remaining notes are on the crystal's structure and ground state.", "Its volume ends 5% smaller than in the measured structure from which it began. The calculation leaves out thermal and zero-point expansion.", "The spins lie 7.7 Å or more apart and hardly couple, so they would be paramagnetic at all but the lowest temperatures."], "on_the_method": {"known_error": "We have no test on magnets or on crystals of molecules or on bands as narrow as its electrons' and holes', whose masses depend strongly on the functional, and whose real carriers often hop as small polarons."}}, "run_times": {"this_property": ["r²SCAN+rVV10 single point with band energies, 5 runs (102 atoms, 48 k-points, spin-polarised): from 59 s (bands at 1 k-point) to 5.0 min (bands at 320 k-points) on 16 vCPUs (AMD EPYC), summing to 14 min.", "BoltzTraP2, band interpolation and Boltzmann transport (102 atoms, 4 bands, 31 irreducible k-points): 4 s on 4 vCPUs (AMD EPYC).", "Together these used 3.9 vCPU-hours."]}}